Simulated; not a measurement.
{"formula": "Ag5GaCl8", "space_group": "I-4", "property": "spin–orbit splittings at the band edges", "method": {"name": "r²SCAN with spin–orbit coupling", "program": "dft", "known_error": "In our tests on 11 semiconductors with no atom heavier than tellurium, r²SCAN's split-off energies were typically 5% under the measured ones (in Carrier and Wei, arXiv:cond-mat/0403409), while its gaps are usually too narrow, and its spin splittings have had only one test against measurement (Sakano et al., arXiv:1205.3005)."}, "notes": ["The bands, and so the gap, were made self-consistent with spin–orbit coupling, with no atom moved.", "The remaining notes are on the crystal's structure and ground state.", "r²SCAN+rVV10 puts Cu's and Ag's filled d levels too high, so such a compound's gap is typically 1 to 2 eV too narrow, and can close."], "caution": "The crystal's structure or ground state is in some doubt; see the notes after the results.", "structure": {"cell": {"a": 7.962, "c": 11.911}, "sites": [["Ag", "2a", 0, 0, 0], ["Ag", "8g", 0.195, 0.3356, 0.7262], ["Ga", "2c", 0, 0.5, 0.25], ["Cl", "8g", 0.0157, 0.7358, 0.3451], ["Cl", "8g", 0.0612, 0.2842, 0.913]], "relaxed_in": "r²SCAN+rVV10", "starting_structure": "a calculated one from the Alexandria database"}, "values": {"r²SCAN_gap_without_the_coupling_eV": 2.07, "r²SCAN_gap_with_the_coupling_eV": 2.04, "valence_top_at": "Γ", "conduction_bottom_at": "Γ", "valence_spin_splitting_meV": 5, "valence_spin_splitting_coefficient_α_eV_Å": 0.06, "conduction_spin_splitting_meV": 0, "conduction_spin_splitting_coefficient_α_eV_Å": "under 0.05"}, "ground_state": {"method": "r²SCAN+rVV10", "program": "dft", "energy_above_hull_meV_per_atom": 100, "magnetic_order": "none"}, "notes_on_the_results": {"notes": ["Without the coupling, neither edge is a threefold level that lies clear of the other bands, so no split-off energy is given.", "Spins at the valence edge: the band's two branches lie 5.4 meV apart. The edge lies 0.047 Å⁻¹ from Γ, where time reversal makes them meet, and under 1 meV higher than the band there. Near Γ they part by 2αk, with a linear coefficient α of 0.06 eV Å across [0 0 1] and next to nothing along it. The spins turn the opposite way to k as k goes round the point, in Dresselhaus's pattern. Their component along any one axis makes up at most 50% of their squared length, with each direction of k weighted by its splitting squared. Rashba's pattern makes up 0% of the spins' squared length, with the same weights.", "Spins at the conduction edge: the band's two branches lie within 1 meV of each other. Near Γ they have no splitting that is linear in k, or one with a coefficient under 0.05 eV Å. The fit gives about 0.007, which is too small to be resolved here.", "The remaining notes are on the crystal's structure and ground state.", "The crystal's relaxation moved far from the starting structure."]}, "run_times": {"this_property": ["r²SCAN single point, 2 runs (14 atoms): 17 s (3×3×3 k-mesh) and 29 s (5×5×5 k-mesh) on 4 vCPUs (Intel Xeon).", "r²SCAN single point with band energies, 2 runs (14 atoms, 3×3×3 k-mesh): 17 s (bands at 3 k-points) and 39 s (bands at 35 k-points) on 4 vCPUs (Intel Xeon).", "r²SCAN+SOC single point with band energies (14 atoms, 3×3×3 k-mesh, with a search for the band edges over many further k-points): 59 s on 16 vCPUs (Intel Xeon).", "Together these used 23 vCPU-minutes."]}}